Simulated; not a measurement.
{"formula": "Pm4N2S3", "space_group": "C2/m", "property": "orbital make-up of the electronic states", "method": {"name": "r²SCAN, with Löwdin's projections of the states", "program": "our DFT code", "known_error": "In our tests on 61 crystals, our DFT code and VASP agreed within 0.05 eV on a centre and 1 point on a share nine times in ten, but another choice of orbitals often changes a share by 10 to 60% of itself, and typically moves a centre by 0.1 eV, or by 0.3 for an early metal's d and 0.7 for a metal's p."}, "notes": ["Our DFT code projects the states on free atoms' orbitals, made orthogonal by Löwdin's method, and our own script averages over energy, so counts and shares are approximate.", "A shell's centre is the mean energy of the middle 80% of its filled states, over all its element's atoms, and its marks are the means around their 10% and 90% points. Its count includes its share of the bonds, so a formally empty shell has one too.", "What a shell has below the lowest energy that is counted, as in the 2s bands of N, O and F, is left out, so its count can be short.", "Energies are from the valence-band top, and states are counted down to −12 eV. A shell may have gaps between its marks, so its centre is a mean and needn't be a level. Weight in a distant band can pull a mark far out, and the centre too.", "The shares of the highest filled and the lowest empty state are means over any states that are degenerate with them. Those within 0.3 eV can differ, since a flatter band nearby can outweigh that state.", "The rest of the states lies in shells that aren't named, such as most elements' outer s, or in no orbital, as between the atoms. Most metals' empty p shells aren't projected on, so their neighbours' counts and shares take in part of that weight.", "The d shell of Pm is wide enough to take in part of the neighbours' states, so its weight in the filled states can be too high.", "The remaining notes are on the crystal's structure and ground state.", "Pm is calculated as trivalent, with its 4f electrons held in the core, so their moment and levels are left out. Its PAW file is pslibrary's, regenerated with an added f projector that was set by agreement with VASP.", "The gap in r²SCAN is typically 20 to 30% too narrow, by our tests."], "caution": "The crystal's structure or ground state is in some doubt; see the notes after the results.", "structure": {"cell": {"a": 13.352, "b": 3.959, "c": 10.225, "beta": 128.94}, "sites": [["Pm", "4i", 0.2447, 0, 0.3531], ["Pm", "4i", 0.4366, 0, 0.1436], ["N", "4i", 0.3539, 0, 0.6399], ["S", "2a", 0, 0, 0], ["S", "4i", 0.1692, 0, 0.7808]], "relaxed_in": "r²SCAN", "starting_structure": "a calculated one from the Alexandria database"}, "values": {"filled_shells": {"Pm 5d": {"electrons_per_atom": 1.7, "centre_eV": -2.4, "lower_mark_eV": -8.7, "upper_mark_eV": -0.9}, "N 2p": {"electrons_per_atom": 4.0, "centre_eV": -1.13, "lower_mark_eV": -2.2, "upper_mark_eV": -0.5}, "S 3p": {"electrons_per_atom": 4.8, "centre_eV": -2.39, "lower_mark_eV": -3.5, "upper_mark_eV": -1.0}}, "shares_within_0.3_eV_of_the_valence_band_top_percent": {"N 2p": 61, "S 3p": 24, "Pm 5d": 10, "the rest": 4}, "shares_within_0.3_eV_of_the_conduction_band_bottom_percent": {"Pm 5d": 79, "S 3p": 11, "N 2p": 4, "the rest": 6}, "shares_of_the_highest_filled_state_percent": {"N 2p": 61, "S 3p": 27, "Pm 5d": 8, "the rest": 4}, "shares_of_the_lowest_empty_state_percent": {"Pm 5d": 76, "S 3p": 12, "N 2p": 7, "the rest": 5}}, "ground_state": {"method": "r²SCAN", "program": "our DFT code", "energy_above_hull_meV_per_atom": 0, "magnetic_order_without_4f_moments": "none"}, "notes_on_the_results": {"notes": ["The remaining notes are on the crystal's structure and ground state.", "Learned potentials relaxed some other structures of this formula and put them higher, and DFT didn't calculate them, so one may still be lower."]}, "run_times": {"this_property": ["Our DFT code, r²SCAN single point with density of states (9 atoms, 7×7×7 k-mesh, 15×15×15 k-mesh for the density of states): 66 s on 16 vCPUs (Intel Xeon)."]}}